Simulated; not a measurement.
{"formula": "Li2NiPdCd2In2", "space_group": "P-4m2", "property": "orbital make-up of the electronic states", "method": {"name": "r²SCAN, with Löwdin's projections of the states", "program": "our DFT code", "known_error": "In our tests on 61 crystals, our DFT code and VASP agreed within 0.05 eV on a centre and 1 point on a share nine times in ten, but another choice of orbitals often changes a share by 10 to 60% of itself, and typically moves a centre by 0.1 eV, or by 0.3 for an early metal's d and 0.7 for a metal's p."}, "notes": ["Our DFT code projects the states on free atoms' orbitals, made orthogonal by Löwdin's method, and our own script averages over energy, so counts and shares are approximate.", "A shell's centre is the mean energy of the middle 80% of its filled states, over all its element's atoms, and its marks are the means around their 10% and 90% points. Its count includes its share of the bonds, so a formally empty shell has one too.", "In our tests against measurement (in arXiv:1505.05245 and arXiv:2007.11150), r²SCAN put the d states of Zn and Cd 1.6 to 3.2 eV too high.", "Energies are from the Fermi level, and states are counted down to −12 eV, or −17 for Cd 4d, In 5s and In 5p. A shell may have gaps between its marks, so its centre is a mean and needn't be a level. Weight in a distant band can pull a mark far out, and the centre too.", "Densities of states are of both spins, and are converged to about 5%, except beside narrow peaks and in dips. Those at the Fermi level are averaged over about 0.1 eV, so beside a steep edge they take in its tail.", "The rest of the states lies in shells that aren't named, such as most elements' outer s, or in no orbital, as between the atoms. Most metals' empty p shells aren't projected on, so their neighbours' counts and shares take in part of that weight.", "These states are calculated without spin–orbit coupling, which would split In 5p."], "values": {"filled_shells": {"Ni 3d": {"electrons_per_atom": 9.0, "centre_eV": -1.5, "lower_mark_eV": -2.4, "upper_mark_eV": -0.8}, "Pd 4d": {"electrons_per_atom": 9.5, "centre_eV": -3.16, "lower_mark_eV": -4.3, "upper_mark_eV": -2.0}, "Cd 4d": {"electrons_per_atom": 10.0, "centre_eV": -9.19, "lower_mark_eV": -9.3, "upper_mark_eV": -9.1}, "In 5s": {"electrons_per_atom": 1.4, "centre_eV": -5.95, "lower_mark_eV": -8.7, "upper_mark_eV": -2.2}, "In 5p": {"electrons_per_atom": 2.9, "centre_eV": -2.75, "lower_mark_eV": -6.1, "upper_mark_eV": -0.5}}, "states_at_the_fermi_level_per_eV_per_atom": 0.32, "mean_states_per_eV_per_atom_in_ranges_from_the_fermi_level": {"−1.5 to 0 eV": 0.62, "−0.3 to 0 eV": 0.35, "0 to 0.3 eV": 0.3, "0 to 1.5 eV": 0.24}, "shares_at_the_fermi_level_percent": {"In 5p": 43, "Ni 3d": 22, "Pd 4d": 7, "In 5s": 5, "Cd 4d": 1, "the rest": 22}, "states_at_the_fermi_level_per_eV_per_atom_of_its_element": {"Ni 3d": 0.57, "Pd 4d": 0.18, "Cd 4d": 0.011, "In 5s": 0.062, "In 5p": 0.56}}, "structure": {"cell": {"a": 4.517, "c": 6.476}, "sites": [["Li", "1a", 0, 0, 0], ["Li", "1c", 0.5, 0.5, 0.5], ["Ni", "1b", 0.5, 0.5, 0], ["Pd", "1d", 0, 0, 0.5], ["Cd", "2g", 0, 0.5, 0.2396], ["In", "2g", 0, 0.5, 0.7599]], "relaxed_in": "r²SCAN", "starting_structure": "a calculated one from the Open Quantum Materials Database"}, "ground_state": {"method": "r²SCAN", "program": "our DFT code", "energy_above_hull_meV_per_atom": 14, "magnetic_order": "none"}, "notes_on_the_results": {"notes": ["Within 1.5 eV of the Fermi level the density of states, per eV and atom and averaged over about 0.1 eV, is highest (1.35) at the lower end of that range. Within 1.5 eV of the Fermi level it is lowest (0.20) at +1.15 eV."]}, "run_times": {"this_property": ["Our DFT code, r²SCAN single point with density of states (8 atoms, 384 k-points, 2,250-point k-mesh for the density of states): 31 s on 16 vCPUs (Intel Xeon)."]}}